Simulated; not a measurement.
{"formula": "Ba2Sn8Bi", "space_group": "P-1", "property": "relaxed structure and formation energy", "method": {"name": "r²SCAN", "program": "dft", "known_error": "On alloys and other crystals with few anions or none in our tests, it missed measured formation enthalpies by 0.05 eV per atom and volumes by 1.5% on average. Its competing phases and elements may have used any of our builds. Put on one zero, their energies agreed within 0.13 meV per atom in nine of ten, but about one magnetic run in fifty ended in another state."}, "notes": ["The values with spin–orbit coupling rest on a further run, with no atom moved. All the others leave it out.", "The hull is built from a list of measured and predicted phases of these elements, in the same method. Most of those were relaxed by a learned potential and then loosely by DFT, which in a few left the potential's cell as it was.", "Without spin–orbit coupling, which lowers free atoms of Tl, Pb, Bi and Po, the cohesive energy is too high.", "The states at the Fermi level are averaged over about 0.1 eV.", "A label such as Sn1 counts that element's sites, in the structure's order.", "The formation energy is relative to bcc Ba, grey Sn and rhombohedral Bi.", "Our list of phases has no other structure of this formula, so none was compared.", "r²SCAN puts grey tin, the reference for Sn, about 0.1 eV per atom too far below white tin, the metal (against the real difference in Mehl et al., arXiv:2010.07168). So a metal's formation energy can be about 0.1 eV too high for each Sn atom, as our fit to measured intermetallics also finds, with a wide scatter. That changes its energy above the hull only where elemental Sn is a competing phase."], "structure": {"cell": {"a": 6.755, "b": 6.798, "c": 9.153, "alpha": 70.76, "beta": 76.69, "gamma": 61.29}, "sites": [["Ba", "2i", 0.2464, 0.5703, 0.3475], ["Sn", "2i", 0.0095, 0.7374, 0.758], ["Sn", "2i", 0.2875, 0.9716, 0.5047], ["Sn", "2i", 0.3294, 0.2127, 0.7633], ["Sn", "2i", 0.4405, 0.2989, 0.0297], ["Bi", "1a", 0, 0, 0]], "relaxed_in": "r²SCAN", "before_relaxation": {"source": "a calculated one from the Alexandria database", "space_group": "P-1", "cell": {"a": 6.746, "b": 6.81, "c": 9.288, "alpha": 70.5, "beta": 77.18, "gamma": 60.78}, "sites": [["Ba", "2i", 0.2533, 0.5691, 0.3462], ["Sn", "2i", 0.0194, 0.7228, 0.7654], ["Sn", "2i", 0.272, 0.9804, 0.509], ["Sn", "2i", 0.3381, 0.191, 0.756], ["Sn", "2i", 0.4266, 0.3107, 0.0225], ["Bi", "1a", 0, 0, 0]]}}, "values": {"formation_energy_eV_per_atom": -0.29, "energy_above_hull_meV_per_atom": 105, "cohesive_energy_eV_per_atom": 3.24, "band_gap_eV": 0.0, "states_at_fermi_level_per_eV_per_atom": 0.41, "unenhanced_sommerfeld_coefficient_mJ_per_K2_per_mol_of_atoms": 0.97, "density_g_per_cm3": 6.86, "volume_Å3_per_atom": 31.52, "magnetic_order": "none", "formation_energy_with_spin_orbit_eV_per_atom": -0.288, "band_gap_with_spin_orbit_eV": 0.0, "states_at_fermi_level_with_spin_orbit_per_eV_per_atom": 0.4, "dimensions_of_bonding": 3, "is_polar": false, "nearest_neighbours_Å": {"Sn–Sn": 3.0, "Sn–Bi": 3.24, "Ba–Sn": 3.58}, "neighbours": {"Ba": "12 Sn at 3.58 to 4.03 Å, 1 Bi at 3.61 Å and 1 Ba at 4.10 Å [1 more Sn at 4.42 Å]", "Sn1": "4 Sn at 3.00 to 3.28 Å, 1 Bi at 3.24 Å and 3 Ba (1 at 3.72, 1 at 4.00 and 1 at 4.03 Å) [1 more Sn at 3.69 Å]", "Sn2": "6 Sn at 3.00 to 3.73 Å and 4 Ba at 3.58 to 3.78 Å", "Sn3": "5 Sn at 3.01 to 3.42 Å, 1 Bi at 3.25 Å and 3 Ba (1 at 3.63, 1 at 3.70 and 1 at 3.78 Å)", "Sn4": "4 Sn at 3.01 to 3.28 Å, 1 Bi at 3.32 Å and 2 Ba at 3.61 and 3.69 Å", "Bi": "6 Sn (2 at 3.24, 2 at 3.25 and 2 at 3.32 Å) and 2 Ba at 3.61 Å"}, "lowest_mixture_of_other_formulas": [{"formula": "Sn", "share_of_atoms": 0.485}, {"formula": "BaSn2", "space_group": "P-3m1", "share_of_atoms": 0.364, "formation_energy_eV_per_atom": -0.696, "structure_is_from": "the Materials Project"}, {"formula": "Ba2Bi3", "space_group": "Immm", "share_of_atoms": 0.151, "formation_energy_eV_per_atom": -0.936, "structure_is_from": "the Materials Project"}], "energy_above_that_mixture_meV_per_atom": 105}, "notes_on_the_results": {"notes": ["DFT reaches this structure both by itself and after a learned potential has taken the relaxation's first steps. No distortion of lower symmetry was looked for, except any that an order of spins or orbitals brings, so the crystal may be unstable against one.", "No moments survive from a start with parallel spins."]}, "run_times": {"relaxation_and_ground_state": ["The learned potential PET-MAD, first guess at the structure, which DFT may not use (11 atoms): 9 s on 4 vCPUs (AMD EPYC).", "r²SCAN single point, 2 runs (11 atoms, 32 k-points, spin-polarised): 26 to 27 s each on 4 vCPUs (Intel Xeon).", "r²SCAN single point, 3 runs (11 atoms): from 12 s (100 k-points, light settings) to 35 s (280 k-points) on 16 vCPUs (Intel Xeon), summing to 63 s.", "r²SCAN relaxation, 3 runs (11 atoms): from 19 s (48 k-points, 6 steps) to 1.8 min (280 k-points, 6 steps) on 16 vCPUs (Intel Xeon), summing to 3.3 min.", "r²SCAN single point with band energies (11 atoms, 144 k-points, bands at 384 k-points): 38 s on 16 vCPUs (Intel Xeon).", "r²SCAN single point with density of states (11 atoms, 75 k-points, 600-point k-mesh for the density of states): 26 s on 16 vCPUs (Intel Xeon).", "r²SCAN+SOC single point with density of states (11 atoms, 75 k-points, 600-point k-mesh for the density of states): 2.0 min on 16 vCPUs (Intel Xeon).", "Together these used 2.0 vCPU-hours."]}}